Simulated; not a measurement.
{"formula": "BaAsTeO6", "space_group": "P312", "property": "optical response and colour of a metal", "method": {"name": "r²SCAN", "program": "dft", "known_error": "In our tests on 21 metals, its reflectance near 633 nm missed the measured one by 4 percentage points in the median, but by 19 to 28 in copper, TiN and AuAl₂, and in an earlier test by 38 in VN."}, "notes": ["The spectrum is that of independent particles, without local fields or spin–orbit coupling. The free electrons' damping isn't calculated, but taken as 0.1 eV. The transitions between bands are smeared by 0.1 eV, and their lifetimes, which would smooth peaks and dips, are left out.", "A reflectance is a flat surface's at normal incidence, and the colour is that of its mirror reflection in daylight. They and ε are means over polarisations. The film is free-standing and has that mean ε, and the sunlight is AM1.5G. The sphere is far smaller than the wavelength, and a value for a range is a mean over photon energy.", "These are the figures of the magnetic order that is given, and can change much with that order. The plasma energy and colour can be far off if the moments are false.", "The lowest plasmon is taken as the first energy at which ε₁ rises through zero with an ε₂ under 2, or under 5 if that zero is sharp. The strongest peak of energy loss can lie far higher.", "The remaining notes are on the crystal's structure and ground state.", "Without a U, r²SCAN can turn an insulating oxide or halide with moments into a metal.", "r²SCAN can give a metal moments that are too large, or that the real one lacks, and can choose the wrong order."], "caution": "The crystal's structure or ground state is in some doubt; see the notes after the results.", "structure": {"cell": {"a": 5.251, "c": 5.765}, "sites": [["Ba", "1a", 0, 0, 0], ["As", "1d", "1/3", "2/3", 0.5], ["Te", "1f", "2/3", "1/3", 0.5], ["O", "6l", 0.0291, 0.4009, 0.6879]], "relaxed_in": "r²SCAN", "starting_structure": "a calculated one from the Alexandria database"}, "values": {"unscreened_plasma_energy_of_free_electrons_eV": 1.2, "least_unscreened_plasma_energy_over_polarisations_eV": 0.41, "polarisation_of_plasmon_and_onset": "across c", "lowest_plasmon_eV": 0.7, "interband_onset_eV": 2.55, "width_of_clear_window_above_plasmon_eV": 1.86, "reflectance_percent": {"450 nm": 13, "550 nm": 13, "633 nm": 11, "650 nm": 11}, "permittivity_at_633_nm": {"ε1": 4.1, "ε2": 0.02}, "interband_ε2": {"0.5 eV": 0.0, "0.75 eV": 0.0, "1 eV": 0.0, "1.25 eV": 0.0, "1.5 eV": 0.0, "2 eV": 0.0, "3 eV": 0.22, "5 eV": 0.97}, "colour_CIELAB": {"L*": 42, "a*": -4, "b*": -2, "C*": 4}, "sunlight_absorbed_by_an_opaque_piece_percent": 88, "daylight_through_a_10_nm_film_percent": 96, "width_of_hyperbolic_range_eV": 0.34, "absorption_of_a_small_sphere_in_water_um2_per_um3": {"400 to 700 nm": 1.3, "700 to 1350 nm": 0.24}, "mean_interband_ε2_from_800_to_2500_nm": 0.0}, "ground_state": {"method": "r²SCAN", "program": "dft", "energy_above_hull_meV_per_atom": 154, "magnetic_order": "ferromagnetic", "kind_of_order_is_decided_in_this_method": false}, "notes_on_the_results": {"notes": ["The free electrons' plasma energy is 1.20 eV (1.4 across c and 0.4 along c). The plasmon is given for light polarised across c, where the crystal conducts best. With the transitions between bands, the lowest plasmon lies at 0.70 eV, where that polarisation's ε₁ rises through zero and ε₂, with the free electrons' part, is 0.60. By axis, the lowest plasmons are: 0.70 eV across c and none under 8 eV (a zero at 0.18 eV is too damped) along c.", "Up to 8 eV, the mean ε₂ of the transitions between bands has local peaks of 1.1 at 2.7 eV, 2.7 at 4.2 eV and 4.1 at 6.9 eV. For light polarised across c, the ε₂ of the transitions between bands first reaches 1 at 2.55 eV. It stays under 1 from the plasmon up to 2.55 eV, which is a clear window of 1.86 eV.", "Between 0.5 and 5 eV, a small sphere of it in water absorbs with its most prominent peak at 0.52 eV, where its cross-section for each volume is 25 μm² per μm³ and ε is −3.3 + 1.4i for the polarisation that absorbs most. The sphere's plasmon needs ε₁ near −3.5 and a small ε₂.", "From 0.3 eV, the lowest energy that is looked at, to 0.64 eV the crystal is hyperbolic: ε₁ is negative for one polarisation and positive for another, and in both larger in size than ε₂. The loss matters least at 0.40 eV, where ε is −8.1 + 3.1i across c and 2.9 + 0.24i along c. Its upper end is set by the negative ε₁, and just beyond it ε is −0.63 + 0.75i across c.", "The remaining notes are on the crystal's structure and ground state.", "The magnetic order is undecided, since no order with opposed spins was tried.", "By the formula's charges, its Te has a partly filled s shell, so in the real crystal those ions may split into two valences, and have no moments. In our tests the lowest forms of BaBiO₃, SrBiO₃ and BiO₂ had two Bi sites and no moments."]}, "run_times": {"this_property": ["r²SCAN single point with independent-particle optics (9 atoms, 900 k-points, 87 bands, k·p interpolation between the k-points, spin-polarised): 42 s on 16 vCPUs (AMD EPYC)."]}}